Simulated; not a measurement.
{"formula": "C25H25BrO5", "space_group": "P1", "property": "spin–orbit splittings at the band edges", "method": {"name": "r²SCAN with spin–orbit coupling", "program": "dft", "known_error": "In our tests on 11 semiconductors with no atom heavier than tellurium, r²SCAN's split-off energies were typically 5% under the measured ones (in Carrier and Wei, arXiv:cond-mat/0403409), while its gaps are usually too narrow, and its spin splittings have had only one test against measurement (Sakano et al., arXiv:1205.3005)."}, "notes": ["The bands, and so the gap, were made self-consistent with spin–orbit coupling, with no atom moved.", "Coordinates of k are in the reciprocal axes of the conventional cell.", "The remaining notes are on the crystal's structure and ground state.", "In a crystal of molecules, the gap in r²SCAN+rVV10 was typically 35 to 45% narrower than by G₀W₀ in our tests."], "values": {"r²SCAN_gap_without_the_coupling_eV": 3.37, "r²SCAN_gap_with_the_coupling_eV": 3.37, "valence_top_at": "near k = (0.42, 0.5, 0.42)", "conduction_bottom_at": "zone-boundary point k = (0.5, 0.5, 0)", "valence_spin_splitting_meV": 3, "valence_spin_splitting_coefficient_α_eV_Å": "under 0.05", "conduction_spin_splitting_meV": 0, "conduction_spin_splitting_coefficient_α_eV_Å": "under 0.05"}, "structure": {"cell": {"a": 6.301, "b": 9.679, "c": 9.964, "alpha": 69.32, "beta": 75.98, "gamma": 79.95}, "sites": [["C", "1a", 0, 0, 0], ["C", "1a", -0.0109, 0.7378, 0.8104], ["C", "1a", 0.0141, 0.5066, 0.7696], ["C", "1a", 0.0394, 0.8022, 0.2413], ["C", "1a", 0.0724, 0.9441, 0.8666], ["C", "1a", 0.1809, 0.6887, 0.8669], ["C", "1a", 0.2074, 0.0567, 0.7383], ["C", "1a", 0.2022, 0.4559, 0.8311], ["C", "1a", 0.2427, 0.8048, 0.907], ["C", "1a", 0.2551, 0.2697, 0.4269], ["C", "1a", 0.2889, 0.5473, 0.8799], ["C", "1a", 0.3224, 0.0297, 0.3742], ["C", "1a", 0.3545, 0.1093, 0.4733], ["C", "1a", 0.5942, 0.0913, 0.4855], ["C", "1a", 0.6275, 0.7136, 0.28], ["C", "1a", 0.6994, 0.8349, 0.1612], ["C", "1a", 0.7049, 0.1891, 0.8869], ["C", "1a", 0.7365, 0.4446, 0.1354], ["C", "1a", 0.7636, 0.638, 0.3785], ["C", "1a", 0.8455, 0.1404, 0.9784], ["C", "1a", 0.8611, 0.2277, 0.0722], ["C", "1a", 0.8975, 0.889, 0.8176], ["C", "1a", 0.9088, 0.8779, 0.1375], ["C", "1a", 0.9048, 0.6466, 0.7595], ["C", "1a", 0.9689, 0.6822, 0.3625], ["H", "1a", 0.0716, 0.6246, 0.4425], ["H", "1a", 0.0798, 0.2739, 0.4298], ["H", "1a", 0.1509, 0.0257, 0.0179], ["H", "1a", 0.1489, 0.0371, 0.3713], ["H", "1a", 0.1992, 0.8385, 0.226], ["H", "1a", 0.2786, 0.3285, 0.4966], ["H", "1a", 0.277, 0.3447, 0.8389], ["H", "1a", 0.3329, 0.3256, 0.3141], ["H", "1a", 0.3865, 0.9132, 0.4127], ["H", "1a", 0.4094, 0.081, 0.2627], ["H", "1a", 0.4359, 0.5113, 0.9264], ["H", "1a", 0.4672, 0.678, 0.2955], ["H", "1a", 0.6199, 0.1494, 0.5551], ["H", "1a", 0.5885, 0.8951, 0.0874], ["H", "1a", 0.6156, 0.539, 0.1048], ["H", "1a", 0.601, 0.2915, 0.8815], ["H", "1a", 0.65, 0.9735, 0.529], ["H", "1a", 0.6951, 0.1354, 0.3769], ["H", "1a", 0.6876, 0.1308, 0.8161], ["H", "1a", 0.7085, 0.3913, 0.2537], ["H", "1a", 0.7423, 0.8799, 0.896], ["H", "1a", 0.7566, 0.6825, 0.7141], ["H", "1a", 0.9023, 0.4792, 0.0966], ["H", "1a", 0.8622, 0.9629, 0.7124], ["H", "1a", 0.9518, 0.4333, 0.7307], ["O", "1a", 0.2237, 0.0261, 0.6162], ["O", "1a", 0.2947, 0.1522, 0.7509], ["O", "1a", 0.3985, 0.8002, 0.9609], ["O", "1a", 0.7084, 0.3444, 0.0645], ["O", "1a", 0.9995, 0.198, 0.1468], ["Br", "1a", 0.6587, 0.4722, 0.5393]], "relaxed_in": "r²SCAN+rVV10", "starting_structure": "a measured one from the Crystallography Open Database"}, "ground_state": {"method": "r²SCAN+rVV10", "program": "dft", "energy_above_hull_meV_per_atom": 193, "magnetic_order": "none"}, "notes_on_the_results": {"notes": ["Without the coupling, neither edge is a threefold level that lies clear of the other bands, so no split-off energy is given.", "Spins at the valence edge: the band's two branches lie 2.8 meV apart. The edge lies 0.094 Å⁻¹ from the zone-boundary point k = (0.5, 0.5, 0.5), where time reversal makes them meet, and under 1 meV higher than the band there. Near that point they have no splitting that is linear in k, or one with a coefficient under 0.05 eV Å. The fit gives about 0.036, which is too small to be resolved here.", "Spins at the conduction edge: the band's two branches lie within 1 meV of each other. Near the zone-boundary point k = (0.5, 0.5, 0) they have no splitting that is linear in k, or one with a coefficient under 0.05 eV Å.", "The remaining notes are on the crystal's structure and ground state.", "Its volume ends 5% smaller than in the measured structure from which it began. The calculation leaves out thermal and zero-point expansion."]}, "run_times": {"this_property": ["r²SCAN single point, 2 runs (56 atoms): 18 s (72 k-points) and 27 s (24 k-points) on 16 vCPUs.", "r²SCAN single point with band energies, 2 runs (56 atoms, 24 k-points): 26 s (bands at 45 k-points) and 30 s (bands at 86 k-points) on 16 vCPUs (AMD EPYC).", "r²SCAN+SOC single point with band energies (56 atoms, 24 k-points, with a search for the band edges over many further k-points): 2.0 min on 16 vCPUs (AMD EPYC).", "Together these used 59 vCPU-minutes."]}}